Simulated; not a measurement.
{"formula": "Ba3Sc2PuO9", "space_group": "P-3m1", "property": "relaxed structure and formation energy", "method": {"name": "r²SCAN+U (U = 1 eV on Pu)", "program": "dft", "known_error": "On 18 oxides and halides of Np and Pu in our tests, each left out of the fit of its elements' energies, it missed measured formation enthalpies by 0.04 eV per atom on average, but, partly against estimated enthalpies, it put some halides 0.05 to 0.27 too low."}, "notes": ["A learned potential took the relaxation's first steps, and DFT finished it. No distortion of lower symmetry was looked for, except any that an order of spins or orbitals brings, so the crystal may be unstable against one.", "The values with spin–orbit coupling rest on a further run, with no atom moved and the spins started along c. All the others leave it out.", "The hull is built from a list of measured and predicted phases of these elements, in the same method. Most of those were relaxed by a learned potential and then loosely by DFT, which in a few left the potential's cell as it was.", "The energies of the metals with a U, and of O₂, F₂ and Cl₂, each have a shift that is fitted to measured formation enthalpies.", "The density takes Pu's mass number as 244.", "A label such as Ba1 counts that element's sites, in the structure's order.", "The formation energy is relative to bcc Ba, hcp Sc (ferromagnetic in r²SCAN, unlike the real metal; the moments lower that metal by about 40 meV per Sc atom), Pu's fitted energy and O₂'s fitted energy.", "Our list of phases has no other structure of this formula, so none was compared.", "The moments on plutonium are the spins alone, without the orbital moment, which opposes the spin and is usually as large or larger. The real moments on plutonium, and their order, may be quite different, or they may vanish.", "Plutonium has no stable isotope, so this crystal is radioactive.", "The formation energy isn't corrected for spin–orbit coupling.", "In our tests on NpO₂ and PuO₂, the gap in r²SCAN+U was 0.9 to 1.4 eV too narrow (against the measured gaps in McCleskey et al., J. Appl. Phys. 113, 013515, 2013).", "With spin–orbit coupling a gap in r²SCAN+U is usually too narrow, so it needn't be nearer the real one than the gap without.", "r²SCAN+U can choose the wrong magnetic order, or give one to a crystal that really has none."], "caution": "Some of these results are doubtful; see the notes after them.", "structure": {"cell": {"a": 5.917, "c": 7.321}, "sites": [["Ba", "1a", 0, 0, 0], ["Ba", "2d", "1/3", "2/3", 0.3176], ["Sc", "2d", "1/3", "2/3", 0.8489], ["Pu", "1b", 0, 0, 0.5], ["O", "3e", 0.5, 0, 0], ["O", "6i", 0.1638, 0.8362, 0.6638]], "relaxed_in": "r²SCAN+U (U = 1 eV on Pu)", "before_relaxation": {"source": "a calculated one from the Alexandria database", "space_group": "P-3m1", "cell": {"a": 5.98, "c": 7.367}, "sites": [["Ba", "1a", 0, 0, 0], ["Ba", "2d", "1/3", "2/3", 0.3201], ["Sc", "2d", "1/3", "2/3", 0.8497], ["Pu", "1b", 0, 0, 0.5], ["O", "3e", 0.5, 0, 0], ["O", "6i", 0.1637, 0.8363, 0.6626]]}}, "values": {"formation_energy_eV_per_atom": -3.388, "energy_above_hull_meV_per_atom": 0, "band_gap_eV": 1.13, "gap_is_direct": false, "least_direct_gap_eV": 1.24, "density_g_per_cm3": 6.66, "volume_Å3_per_atom": 14.8, "magnetic_order": "ferromagnetic", "kind_of_order_is_decided_in_this_method": false, "net_moment_μB_per_formula_unit": 2.0, "band_gap_with_spin_orbit_eV": 0.94, "dimensions_of_bonding": 3, "is_polar": false, "nearest_neighbours_Å": {"Sc–O": 2.03, "Pu–O": 2.06, "Ba–O": 2.88}, "neighbours": {"Ba1": "12 O (6 at 2.96 and 6 at 2.98 Å) [BaO₁₂ cuboctahedron]", "Ba2": "12 O (3 at 2.88, 6 at 2.96 and 3 at 3.07 Å) [BaO₁₂ cuboctahedron]", "Sc": "6 O (3 at 2.03 and 3 at 2.20 Å) [ScO₆ octahedron, angles 86 to 93°]", "Pu": "6 O at 2.06 Å [PuO₆ octahedron]", "O1": "2 Sc at 2.03 Å (180° apart) and 4 Ba (2 at 2.88 and 2 at 2.96 Å)", "O2": "1 Pu at 2.06 Å, 1 Sc at 2.20 Å and 4 Ba (2 at 2.96, 1 at 2.98 and 1 at 3.07 Å)"}, "shortest_distances_of_other_pairs_Å": {"Ba–Sc": 3.43, "Ba–Pu": 3.66}, "lowest_mixture_of_other_formulas": [{"formula": "Ba2ScPuO6", "space_group": "Fm-3m", "share_of_atoms": 0.667, "formation_energy_eV_per_atom": -3.417, "structure_is_by_analogy": true}, {"formula": "BaSc2O4", "space_group": "C2/c", "share_of_atoms": 0.233, "formation_energy_eV_per_atom": -3.687, "structure_is_from": "the Materials Project"}, {"formula": "BaO2", "space_group": "I4/mmm", "share_of_atoms": 0.1, "formation_energy_eV_per_atom": -2.186, "structure_is_from": "the Materials Project"}], "energy_above_that_mixture_meV_per_atom": -31}, "notes_on_the_results": {"notes": ["Another state ties with parallel spins, which are shown by convention.", "Through its 12 O, Ba1 shares faces with 6 Ba, 6 Sc and 2 Pu, and corners with 12 Ba. Through its 12 O, Ba2 shares faces with 6 Ba, 5 Sc and 3 Pu, and corners with 12 Ba. Through its 6 O, Sc shares faces with 8 Ba, and corners with 3 Sc (Sc–O–Sc 180°) and 3 Pu. Through its 6 O, Pu shares faces with 8 Ba, and corners with 6 Sc.", "The relaxed crystal is itself among the listed phases, one from Alexandria.", "The magnetic order is undecided, since the lowest states are too close to rank with confidence.", "Occupations of the f shells' natural orbitals, out of 1 for each spin, with U = 1 eV on Pu: Pu, majority 0.99, 0.98, 0.47 × 2, 0.34, 0.20 × 2 and minority 0.28, 0.26 × 2, 0.15 × 2, 0.10, 0.00. These 5f orbitals are found without spin–orbit coupling, which would mix them, so the real states are combinations of them.", "The electrons with a U may settle in several states, and this is the lowest that a search found in this cell.", "The band gap is indirect, from Γ to L. Both edges of the gap belong to the majority spin. The least direct gap within one spin lies at A."]}, "run_times": {"relaxation_and_ground_state": ["The learned potential PET-OMat, first guess at the structure, which DFT may not use (15 atoms): 13 s on 4 vCPUs (Intel Xeon).", "r²SCAN+U single point, 7 runs: from 13 s (15 atoms, 4×4×4 k-mesh, light settings) to 49 s (30 atoms, 32 k-points, spin-polarised, light settings) on 4 vCPUs (Intel Xeon), summing to 3.5 min.", "r²SCAN+U single point, 7 runs (spin-polarised): from 9 s (30 atoms, 32 k-points, light settings) to 57 s (60 atoms, 16 k-points, light settings) on 16 vCPUs, summing to 2.8 min.", "r²SCAN+U search for the lowest filling of the orbitals, 2 runs (15 atoms, 18 k-points, spin-polarised, light settings): 15 s to 1.9 min each on 4 vCPUs (Intel Xeon).", "r²SCAN+U relaxation (15 atoms, 4×4×4 k-mesh, spin-polarised, 6 steps): 22 s on 16 vCPUs (AMD EPYC).", "r²SCAN+U single point with band energies, 2 runs (15 atoms, 288 k-points, spin-polarised): 12 s (bands at 21 k-points) and 13 s (bands at 38 k-points) on 16 vCPUs (AMD EPYC).", "r²SCAN+U single point with band energies (15 atoms, 36 k-points, bands at 10 k-points, spin-polarised): 35 s on 4 vCPUs (Intel Xeon).", "r²SCAN+U+SOC single point with band energies, 2 runs (15 atoms, 36 k-points): 44 s (bands at 10 k-points) and 76 s (with a search for the band edges over many further k-points) on 16 vCPUs.", "Together these used 1.9 vCPU-hours."]}}